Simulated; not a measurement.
{"material": "amorphous B₀.₈Hf₀.₂O₁.₃₇N₀.₁₅ on monolayer WSe₂", "family": "amorphous insulators on monolayer channels", "design": {"channel": "WSe2", "host": "B", "guest": "Hf", "share": 0.2, "nitrogen": 0.1}, "what": "one cell of amorphous B₀.₈Hf₀.₂O₁.₃₇N₀.₁₅", "formula": "Hf10B40N8O68", "method": "Quenched from the melt with the learned potential PET-MAD, which also gave the vibrations, and relaxed with its cell in r²SCAN (our DFT code). The gap with vibrations is from one snapshot, so its difference from the gap at rest is noisy. A gap is at Γ. It passes over one filled level for every 20 anions, and up to as many empty ones that are spread over fewer than ten atoms. The optical permittivity is from r²SCAN in VASP.", "check_against_measurements": {"summary": "This method failed its check, against 20 barriers for holes by photoemission on MoS₂ and WS₂ of one or more layers. A change of insulator was 1.31 eV off (root mean square), where 0.5 was allowed and predicting no change gives 1.28. The values were 1.0 eV off, and the worst, one each of TiO₂ and ZnO, 2.5 eV. Three changes of channel on silica were 0.95 eV off, against 0.57. Six conduction edges by internal photoemission were from 0.4 eV too low to 1.4 eV too high. These figures are from before hydrogen was tethered to the anions in the melt. The channel's gap, which the barrier for electrons subtracts, is unchecked, as are the density, the permittivity and the bonds.", "properties": {}}, "caveats": ["By our own rule, a cell is partly crystallised if its cations' strongest Bragg peak is over half a perfect crystal's. Glassy ones have 0.15 to 0.4 of it, and some lie between.", "The hybrid's gaps of these glasses can miss those of real films by about 2 eV either way. Silica's is 9.9 eV against a measured 8.9 (Afanas'ev and Stesmans, 2000)."], "quench_ps": 14.4, "partly_crystallised": false, "density_g_cm3": 3.482, "optical_permittivity_zz": 2.69, "gap_ev": {"r2scan": 5.146, "hse06": 5.858, "dielectric_dependent_pbe0": 7.769, "dielectric_dependent_pbe0_with_vibrations": 7.328}, "cations": {"B": {"anions_around": 3.0, "median_bond_angstrom": 1.375}, "Hf": {"anions_around": 5.7, "median_bond_angstrom": 2.081}}, "largest_force_left_ev_angstrom": 0.037, "structure_from_learned_potential": {"lattice_angstrom": [[11.766, 0.0, 0.0], [0.0, 11.766, 0.0], [0.0, 0.0, 11.766]], "sites_fractional": [["B", 0.8317, 0.5996, 0.1158], ["B", 0.15, 0.5338, 0.9726], ["O", 0.4446, 0.9465, 0.8862], ["O", 0.8686, 0.4656, 0.9251], ["B", 0.0589, 0.8906, 0.4813], ["B", 0.9409, 0.0374, 0.3505], ["O", 0.284, 0.7093, 0.2266], ["B", 0.2397, 0.4276, 0.1439], ["Hf", 0.3773, 0.1627, 0.5084], ["O", 0.1675, 0.6304, 0.9107], ["O", 0.305, 0.9082, 0.2332], ["N", 0.6184, 0.8571, 0.9673], ["B", 0.7551, 0.274, 0.7372], ["O", 0.254, 0.1512, 0.0547], ["B", 0.2826, 0.1899, 0.9522], ["O", 0.2428, 0.4875, 0.4122], ["B", 0.6588, 0.1101, 0.8074], ["O", 0.09, 0.6719, 0.2567], ["B", 0.6794, 0.9721, 0.6393], ["O", 0.6901, 0.268, 0.6404], ["O", 0.226, 0.1465, 0.853], ["O", 0.625, 0.6969, 0.6645], ["B", 0.2335, 0.7555, 0.5119], ["O", 0.0664, 0.4578, 0.943], ["N", 0.7175, 0.2142, 0.838], ["O", 0.4436, 0.1503, 0.3305], ["O", 0.7081, 0.7764, 0.1563], ["Hf", 0.6793, 0.2001, 0.0083], ["B", 0.9281, 0.8673, 0.9152], ["O", 0.5397, 0.1824, 0.542], ["O", 0.1983, 0.3207, 0.1425], ["B", 0.9629, 0.4238, 0.9776], ["O", 0.0092, 0.8312, 0.8381], ["O", 0.0056, 0.8746, 0.5812], ["O", 0.7873, 0.6193, 0.82], ["B", 0.1736, 0.7176, 0.19], ["B", 0.202, 0.4075, 0.6899], ["O", 0.3203, 0.459, 0.2238], ["O", 0.0639, 0.0564, 0.7713], ["B", 0.4979, 0.2336, 0.2953], ["O", 0.9221, 0.2808, 0.5452], ["N", 0.0333, 0.9693, 0.3914], ["B", 0.0334, 0.5183, 0.7018], ["B", 0.6202, 0.1756, 0.6213], ["B", 0.8593, 0.6276, 0.7294], ["O", 0.9435, 0.6262, 0.1273], ["O", 0.4333, 0.7968, 0.1223], ["B", 0.3205, 0.5036, 0.3274], ["O", 0.9529, 0.3433, 0.0618], ["B", 0.8494, 0.0974, 0.1784], ["O", 0.7153, 0.7624, 0.4952], ["B", 0.8659, 0.3, 0.1237], ["O", 0.5194, 0.2334, 0.0369], ["O", 0.617, 0.0532, 0.9034], ["N", 0.6374, 0.0751, 0.6937], ["O", 0.34, 0.7443, 0.4581], ["Hf", 0.6906, 0.4254, 0.2673], ["O", 0.502, 0.6139, 0.9409], ["B", 0.243, 0.2119, 0.7458], ["O", 0.8535, 0.336, 0.7313], ["B", 0.8623, 0.2323, 0.3245], ["O", 0.4319, 0.6486, 0.6727], ["O", 0.3105, 0.1731, 0.6668], ["O", 0.5535, 0.3205, 0.2643], ["B", 0.1379, 0.0514, 0.8551], ["B", 0.4475, 0.5153, 0.9112], ["O", 0.8978, 0.0118, 0.2424], ["B", 0.9041, 0.1674, 0.5235], ["B", 0.9196, 0.349, 0.6363], ["O", 0.3109, 0.3024, 0.4448], ["O", 0.1507, 0.7791, 0.0956], ["O", 0.9939, 0.438, 0.6296], ["O", 0.1871, 0.1409, 0.243], ["O", 0.4947, 0.8275, 0.7411], ["O", 0.8219, 0.6649, 0.6278], ["O", 0.2147, 0.5121, 0.068], ["N", 0.3028, 0.7979, 0.8314], ["O", 0.5524, 0.5876, 0.1919], ["O", 0.3577, 0.5102, 0.8413], ["O", 0.1485, 0.5076, 0.7268], ["O", 0.8973, 0.0914, 0.6082], ["O", 0.9728, 0.604, 0.7446], ["Hf", 0.561, 0.7137, 0.061], ["B", 0.4156, 0.6869, 0.3999], ["O", 0.2889, 0.0332, 0.4631], ["Hf", 0.9312, 0.9588, 0.7058], ["B", 0.3437, 0.8079, 0.1925], ["B", 0.2135, 0.2041, 0.1523], ["O", 0.3563, 0.2733, 0.9254], ["O", 0.7993, 0.3304, 0.3475], ["O", 0.4171, 0.5669, 0.364], ["Hf", 0.2841, 0.6417, 0.7525], ["Hf", 0.2025, 0.9957, 0.3302], ["O", 0.7518, 0.3329, 0.1065], ["O", 0.9135, 0.8247, 0.0211], ["O", 0.635, 0.9505, 0.532], ["O", 0.7662, 0.9089, 0.6786], ["O", 0.7028, 0.8855, 0.3497], ["O", 0.1641, 0.8342, 0.4555], ["O", 0.8541, 0.9508, 0.8823], ["O", 0.182, 0.3107, 0.7485], ["O", 0.4943, 0.4167, 0.9618], ["B", 0.7181, 0.7121, 0.6033], ["B", 0.4085, 0.8556, 0.8185], ["O", 0.1539, 0.9793, 0.9397], ["N", 0.7638, 0.0748, 0.0953], ["Hf", 0.7642, 0.9054, 0.0455], ["N", 0.8948, 0.1422, 0.4027], ["B", 0.2727, 0.4013, 0.4858], ["O", 0.2717, 0.421, 0.6008], ["B", 0.811, 0.5651, 0.9183], ["B", 0.5143, 0.7239, 0.6911], ["B", 0.4562, 0.3095, 0.976], ["B", 0.5377, 0.6019, 0.3072], ["N", 0.8884, 0.2124, 0.2056], ["O", 0.6346, 0.5538, 0.3696], ["O", 0.5179, 0.7194, 0.3534], ["O", 0.2085, 0.7011, 0.6071], ["O", 0.7796, 0.5566, 0.2091], ["B", 0.9771, 0.6722, 0.2323], ["O", 0.8996, 0.7126, 0.3078], ["Hf", 0.159, 0.8091, 0.9322], ["O", 0.7686, 0.6104, 0.0172], ["B", 0.6818, 0.8745, 0.4601], ["B", 0.5572, 0.9452, 0.917], ["Hf", 0.7334, 0.719, 0.3145]]}, "structure_after_r2scan": {"lattice_angstrom": [[11.454, 0.213, 0.292], [0.213, 11.859, 0.289], [0.292, 0.289, 12.017]], "sites_fractional": [["B", 0.854, 0.6022, 0.1007], ["B", 0.1405, 0.5383, 0.9868], ["O", 0.4353, 0.9415, 0.8973], ["O", 0.8731, 0.4677, 0.9228], ["B", 0.0701, 0.8935, 0.4783], ["B", 0.9442, 0.0383, 0.3514], ["O", 0.2849, 0.7182, 0.2479], ["B", 0.242, 0.4386, 0.1512], ["Hf", 0.3839, 0.1582, 0.5106], ["O", 0.1408, 0.6359, 0.9218], ["O", 0.3228, 0.913, 0.2333], ["N", 0.6213, 0.8509, 0.9638], ["B", 0.7547, 0.2697, 0.7384], ["O", 0.2253, 0.1582, 0.0511], ["B", 0.2685, 0.1895, 0.9499], ["O", 0.2517, 0.4917, 0.4239], ["B", 0.6562, 0.107, 0.8103], ["O", 0.0857, 0.6749, 0.2713], ["B", 0.676, 0.9766, 0.6425], ["O", 0.686, 0.2722, 0.6475], ["O", 0.2219, 0.1419, 0.854], ["O", 0.6213, 0.704, 0.6747], ["B", 0.2438, 0.7567, 0.5183], ["O", 0.0734, 0.4492, 0.9644], ["N", 0.715, 0.2069, 0.8387], ["O", 0.4599, 0.1532, 0.3365], ["O", 0.7073, 0.7737, 0.1557], ["Hf", 0.6696, 0.1851, 0.008], ["B", 0.9315, 0.8725, 0.8979], ["O", 0.5452, 0.1888, 0.5455], ["O", 0.2182, 0.3292, 0.1421], ["B", 0.9635, 0.412, 0.9741], ["O", 0.0125, 0.8356, 0.82], ["O", 0.0128, 0.878, 0.5777], ["O", 0.7835, 0.6148, 0.8114], ["B", 0.1745, 0.723, 0.2076], ["B", 0.2144, 0.4064, 0.6934], ["O", 0.3156, 0.4698, 0.231], ["O", 0.0637, 0.0613, 0.7662], ["B", 0.5028, 0.2427, 0.2984], ["O", 0.9244, 0.288, 0.5344], ["N", 0.0437, 0.9716, 0.3878], ["B", 0.0375, 0.5105, 0.694], ["B", 0.6202, 0.181, 0.6272], ["B", 0.8551, 0.6246, 0.718], ["O", 0.9526, 0.6493, 0.1317], ["O", 0.4303, 0.7844, 0.1161], ["B", 0.3244, 0.5065, 0.332], ["O", 0.9459, 0.3137, 0.0369], ["B", 0.8436, 0.0831, 0.1819], ["O", 0.6981, 0.7706, 0.4984], ["B", 0.8565, 0.2789, 0.107], ["O", 0.505, 0.225, 0.0437], ["O", 0.6094, 0.0482, 0.9067], ["N", 0.6367, 0.0782, 0.6991], ["O", 0.3549, 0.7305, 0.4669], ["Hf", 0.6954, 0.4278, 0.2449], ["O", 0.5026, 0.6057, 0.9456], ["B", 0.2435, 0.2055, 0.7468], ["O", 0.8577, 0.3258, 0.726], ["B", 0.8625, 0.2284, 0.3114], ["O", 0.4264, 0.6541, 0.6939], ["O", 0.3095, 0.1628, 0.6664], ["O", 0.5466, 0.3352, 0.2646], ["B", 0.1284, 0.0522, 0.8542], ["B", 0.4376, 0.5145, 0.9235], ["O", 0.8899, 0.0036, 0.2571], ["B", 0.9097, 0.176, 0.5125], ["B", 0.9253, 0.3444, 0.6296], ["O", 0.3141, 0.302, 0.4522], ["O", 0.1597, 0.785, 0.1116], ["O", 0.0061, 0.4278, 0.6287], ["O", 0.1982, 0.1504, 0.2463], ["O", 0.4842, 0.8328, 0.7497], ["O", 0.8182, 0.6651, 0.6182], ["O", 0.2057, 0.5262, 0.0811], ["N", 0.2904, 0.799, 0.8491], ["O", 0.5602, 0.574, 0.1807], ["O", 0.3439, 0.5195, 0.8608], ["O", 0.1524, 0.5046, 0.7262], ["O", 0.9047, 0.0982, 0.5978], ["O", 0.9714, 0.5981, 0.728], ["Hf", 0.5635, 0.7055, 0.0524], ["B", 0.4218, 0.681, 0.3921], ["O", 0.2977, 0.0342, 0.462], ["Hf", 0.9354, 0.9642, 0.6963], ["B", 0.3477, 0.8094, 0.1959], ["B", 0.2143, 0.213, 0.1511], ["O", 0.3503, 0.2665, 0.9228], ["O", 0.801, 0.3292, 0.3287], ["O", 0.4283, 0.5636, 0.3577], ["Hf", 0.2697, 0.6507, 0.7672], ["Hf", 0.2174, 0.0028, 0.3313], ["O", 0.7396, 0.3127, 0.0923], ["O", 0.9369, 0.8351, 0.0073], ["O", 0.6223, 0.9586, 0.5433], ["O", 0.7703, 0.9125, 0.6702], ["O", 0.6774, 0.9008, 0.3569], ["O", 0.1798, 0.8359, 0.4546], ["O", 0.8454, 0.9499, 0.872], ["O", 0.1887, 0.3096, 0.7515], ["O", 0.4761, 0.4114, 0.9754], ["B", 0.7111, 0.7165, 0.6034], ["B", 0.3971, 0.8564, 0.8319], ["O", 0.1321, 0.9811, 0.9423], ["N", 0.7633, 0.059, 0.0964], ["Hf", 0.7671, 0.8988, 0.0375], ["N", 0.9021, 0.1471, 0.3963], ["B", 0.2838, 0.4017, 0.4946], ["O", 0.2918, 0.4179, 0.6064], ["B", 0.8211, 0.5716, 0.9106], ["B", 0.507, 0.73, 0.7047], ["B", 0.4418, 0.3032, 0.9819], ["B", 0.5466, 0.5973, 0.2921], ["N", 0.8792, 0.1972, 0.1965], ["O", 0.6526, 0.5611, 0.3474], ["O", 0.5206, 0.7173, 0.3309], ["O", 0.2111, 0.7118, 0.6172], ["O", 0.8126, 0.5136, 0.1602], ["B", 0.9729, 0.6741, 0.2404], ["O", 0.882, 0.6986, 0.3127], ["Hf", 0.1398, 0.8118, 0.9517], ["O", 0.7998, 0.637, 0.0014], ["B", 0.664, 0.8852, 0.4677], ["B", 0.5515, 0.9398, 0.9198], ["Hf", 0.7158, 0.7399, 0.3185]]}, "run_times": ["r²SCAN and HSE06 on the channel in our DFT code, 2 runs (3 to 12 atoms): 24 to 45 s each on 16 vCPUs (AMD EPYC, Intel Xeon).", "melt, quench and vibrations of the glass with PET-MAD, 6 runs (126 atoms): 2,631 to 3,437 s each on 4 vCPUs (AMD EPYC).", "r²SCAN relaxation of the glass in our DFT code, 6 runs (126 atoms): 269 to 983 s each on 16 vCPUs (AMD EPYC, Intel Xeon).", "levels of the glass in our DFT code, once with HSE06 and twice with dielectric-dependent PBE0, 6 runs (126 atoms): 377 to 813 s each on 16 vCPUs (AMD EPYC, Intel Xeon).", "melt and quench of the film with PET-MAD, 16 runs (163 atoms): 1,675 to 3,183 s each on 4 vCPUs (AMD EPYC, Intel Xeon).", "relaxation of the sheet on the film with PET-MAD and D3, 16 runs (199 atoms): 659 to 969 s each on 4 vCPUs (AMD EPYC).", "r²SCAN+rVV10 relaxation of the stack in our DFT code, 15 runs (199 atoms): 101 to 188 s each on 16 vCPUs (AMD EPYC).", "r²SCAN+rVV10 relaxation of the stack in our DFT code, with no result as it stopped with an error, 2 runs: 272 to 285 s each on 16 vCPUs (AMD EPYC)."]}